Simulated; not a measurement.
{"formula": "NaLiNi(PO4)F", "space_group": "P2_1/c", "property": "dielectric response", "method": {"name": "r²SCAN+U (U = 2.4 eV on Ni) finite displacements for the vibrations and the Born charges, by forces and Berry phases, and HSE06 perturbation theory for the electronic permittivity, at 0 K, in its magnetic order", "program": "dft", "known_error": "In our tests of this method on magnetic insulators in which HSE06 gave a value, most of them with a U, the electronic permittivity was typically 5% from the measured one (12 crystals, whose mean errors reached 10%), and the static one typically 7% (15, many measured at room temperature, whose mean errors reached 21%)."}, "notes": ["Perturbation theory here doesn't take r²SCAN with spin, so the electronic permittivity is HSE06's, on the same structure.", "The indices and the reflectance, at normal incidence, hold well below the gap and above the vibrations, and the polarisability is by Clausius and Mossotti's relation. A single permittivity is a mean over directions, and the single index and the reflectance follow from the mean electronic permittivity. The principal indices are listed lowest first, and the birefringence is their spread.", "Tensors have x along a and y in the plane of a and b, and a Born tensor is that of the atom at its site's listed position, with a row for each direction of the field. An element's sites are numbered in the structure's order.", "The listed frequencies are harmonic, at Γ and transverse, with each degenerate set given once. Stability away from Γ wasn't calculated.", "The remaining notes are on the crystal's structure and ground state.", "In our tests on oxides of divalent Mn or Ni, the gap in r²SCAN with a U was mostly too narrow, by up to 1.8 eV.", "r²SCAN+U can choose the wrong magnetic order, or give one to a crystal that really has none."], "caution": "The crystal's structure or ground state is in some doubt; see the notes after the results.", "values": {"static_permittivity": 6.99, "electronic_permittivity": 2.58, "ionic_permittivity": 4.41, "refractive_index": 1.61, "principal_refractive_indices": [1.591, 1.612, 1.619], "birefringence": 0.028, "reflectance_below_the_gap": 0.054, "electronic_polarisability_Å3_per_formula_unit": 7.83, "static_permittivity_tensor": [[7.47, 0, -0.12], [0, 6.42, 0], [-0.12, 0, 7.09]], "electronic_permittivity_tensor": [[2.53, 0, -0.01], [0, 2.62, 0], [-0.01, 0, 2.6]], "born_charges_e": [{"site": "Na", "mean": 1.13, "tensor": [[1.24, -0.05, 0], [-0.03, 1.08, -0.02], [0.02, 0.03, 1.07]]}, {"site": "Li", "mean": 1.11, "tensor": [[1.18, -0.03, 0.01], [0, 1.06, 0.06], [0, -0.03, 1.11]]}, {"site": "Ni", "mean": 2.08, "tensor": [[1.82, 0.07, -0.02], [0.12, 2.24, -0.13], [-0.06, 0.11, 2.17]]}, {"site": "P", "mean": 3.35, "tensor": [[3.27, -0.11, 0.01], [0.27, 3.42, -0.12], [0.15, 0.28, 3.36]]}, {"site": "O1", "mean": -1.6, "tensor": [[-2.28, 0.28, 0.11], [0.17, -1.3, 0], [0.1, -0.09, -1.23]]}, {"site": "O2", "mean": -1.65, "tensor": [[-1.28, -0.34, 0.02], [-0.33, -2.3, -0.4], [0, -0.29, -1.37]]}, {"site": "O3", "mean": -1.61, "tensor": [[-1.3, -0.12, 0.35], [-0.18, -1.25, 0.09], [0.36, -0.02, -2.28]]}, {"site": "O4", "mean": -1.67, "tensor": [[-1.47, -0.53, -0.4], [-0.66, -1.85, -0.25], [-0.48, -0.34, -1.68]]}, {"site": "F", "mean": -1.15, "tensor": [[-1.18, -0.12, -0.09], [-0.13, -1.1, 0.19], [-0.07, 0.2, -1.15]]}], "infrared_active_frequencies_cm-1": [97, 119, 131, 131, 147, 161, 167, 178, 188, 200, 203, 211, 213, 235, 236, 247, 252, 257, 260, 288, 288, 306, 313, 320, 333, 346, 356, 380, 385, 393, 402, 441, 449, 473, 477, 486, 497, 553, 559, 592, 595, 603, 614, 950, 952, 999, 1009, 1031, 1078, 1080, 1133], "permittivity_that_each_adds": [0.04, 0.0, 0.29, 0.42, 0.08, 0.08, 0.32, 0.03, 0.3, 0.0, 0.12, 0.0, 0.06, 0.18, 0.0, 0.03, 0.08, 0.02, 0.17, 0.27, 0.08, 0.05, 0.05, 0.23, 0.07, 0.0, 0.07, 0.3, 0.1, 0.15, 0.02, 0.06, 0.0, 0.02, 0.02, 0.05, 0.07, 0.02, 0.04, 0.03, 0.06, 0.02, 0.01, 0.0, 0.02, 0.12, 0.04, 0.07, 0.04, 0.1, 0.01], "other_optical_frequencies_cm-1": [69, 90, 110, 115, 129, 139, 142, 163, 164, 169, 169, 182, 185, 195, 198, 207, 222, 226, 234, 245, 245, 265, 280, 287, 308, 317, 319, 345, 349, 355, 377, 381, 385, 417, 443, 455, 476, 479, 490, 490, 582, 587, 600, 606, 614, 624, 951, 951, 1009, 1016, 1026, 1028, 1073, 1096], "highest_polar_longitudinal_frequency_cm-1": 1167}, "structure": {"cell": {"a": 6.782, "b": 11.174, "c": 5.011, "beta": 89.68}, "sites": [["Na", "4e", 0.0123, 0.1658, 0.2466], ["Li", "4e", 0.2386, 0.08, 0.7347], ["Ni", "4e", 0.4799, 0.1722, 0.266], ["P", "4e", 0.2561, 0.5817, 0.7263], ["O", "4e", 0.0433, 0.6244, 0.7633], ["O", "4e", 0.2826, 0.0417, 0.359], ["O", "4e", 0.3043, 0.5731, 0.4239], ["O", "4e", 0.3968, 0.6714, 0.8637], ["F", "4e", 0.29, 0.2118, 0.9622]], "relaxed_in": "r²SCAN+U (U = 2.4 eV on Ni)", "starting_structure": "a measured one from the Crystallography Open Database"}, "ground_state": {"method": "r²SCAN+U", "program": "dft", "energy_above_hull_meV_per_atom": 0, "magnetic_order": "ferromagnetic", "kind_of_order_is_decided_in_this_method": false}, "notes_on_the_results": {"notes": ["Of the 4.41 that the ions add to the mean permittivity, 0.42 comes from the vibration at 131 cm⁻¹ (kinetic energy 60% Na and 27% O). The lowest vibration that adds 0.1 or more is at 131 cm⁻¹ (51% O, 28% Na and 11% F), and adds 0.29. The polar vibrations' mean frequency, weighted by what each adds and taken over inverse squares, is 214 cm⁻¹.", "The lowest optical vibration's kinetic energy is 65% O and 19% Na, and the highest one's 58% O and 41% P.", "The structure's symmetry forbids piezoelectricity.", "For comparison, the crystal was relaxed again and calculated wholly in PBEsol, with a U of 6.2 eV on Ni. Its volume there is 0.6% larger. Its gap on the k-mesh is then 4.09 eV. That gives a mean electronic permittivity of 2.79 and a static one of 7.62, with the lowest vibration at 70 cm⁻¹. That relaxation, and any run in PBEsol with phonons or Berry phases, count in this record's times, but not in its values.", "The remaining notes are on the crystal's structure and ground state.", "The magnetic order is undecided, since the lowest states are too close to rank with confidence.", "The gap depends on the order: in r²SCAN+U and on the same k-points, another state, with opposed spins and no net moment, has a gap that is 0.07 eV wider."]}, "run_times": {"this_property": ["r²SCAN+U finite-difference Γ-point phonons with their ground state (36 atoms, 24 k-points, spin-polarised): 11 min on 16 vCPUs (AMD EPYC).", "r²SCAN+U single point with Berry-phase polarisation, 55 runs (36 atoms, 40 k-points, spin-polarised): 20 to 41 s each on 16 vCPUs, summing to 27 min.", "HSE06 single point (36 atoms, 6 k-points, spin-polarised): 30 s on 16 vCPUs (AMD EPYC).", "HSE06 DFPT permittivity and Born charges with their ground state (36 atoms, 6 k-points, further k-points of its own for the field's response, spin-polarised): 7.7 min on 16 vCPUs (AMD EPYC).", "PBEsol+U single point (36 atoms, 24 k-points, spin-polarised): 16 s on 4 vCPUs (AMD EPYC).", "PBEsol+U single point (36 atoms, 108 k-points, spin-polarised): 37 s on 16 vCPUs (Intel Xeon).", "PBEsol+U relaxation (36 atoms, 24 k-points, spin-polarised, 6 steps): 18 s on 16 vCPUs (AMD EPYC).", "PBEsol+U single point with band energies, 2 runs (36 atoms, 108 k-points, spin-polarised): 24 s (bands at 17 k-points) and 37 s (bands at 77 k-points) on 16 vCPUs (AMD EPYC).", "PBEsol+U DFPT Γ-point phonons, permittivity and Born charges with their ground state (36 atoms, 24 k-points, further k-points of its own for the field's response, spin-polarised): 3.0 min on 16 vCPUs (AMD EPYC).", "Together these used 14 vCPU-hours."]}}